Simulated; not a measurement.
{"formula": "FePd3", "space_group": "I4/mmm", "property": "surface energy and work function", "of": {"face": "(1 1 2)", "termination": "FePd3, with FePd3 at 2.23 Å beneath it as cut"}, "method": {"name": "r²SCAN on a slab", "program": "dft", "known_error": "In our r²SCAN tests on four faces of Fe and Ni, work functions were 0.25 to 1.0 eV too low, and Fe's mean surface energy matched measurement; other magnets' are untested."}, "notes": ["The slab was started in the crystal's magnetic order, and no other was tried at the face.", "The surface stress is rough: in our test on one face of a metal, it went from 0.8 to 1.9 N/m with the mesh and the thickness.", "The moments are sizes, for each element's outermost atoms, however deep those lie. Each is within a sphere whose radius is about 0.4 of its atom's shortest bond, so a change in that bond at the face changes the value by that alone.", "The cut breaks 23.2 Fe–Pd (2.72 to 2.75 Å) and 23.2 Pd–Pd (2.72 to 2.75 Å) bonds per nm², for the two new faces together.", "The slab is bare and stoichiometric. A learned potential (PET-OMat) chose its cut and starting positions, from which r²SCAN relaxed it. A reconstruction may have been missed, and no other thickness was tried.", "The remaining notes are on the crystal's structure and ground state.", "r²SCAN puts the magnetic metals Cr, Fe and Co too low in energy beside many of their compounds, so one that has been made can seem unstable, most of all where that element is among its competing phases.", "r²SCAN can give a metal moments that are too large, or that the real one lacks, and can choose the wrong order."], "caution": "The crystal's structure or ground state is in some doubt; see the notes after the results.", "structure": {"cell": {"a": 3.882, "c": 7.638}, "sites": [["Fe", "2a", 0, 0, 0], ["Pd", "2b", 0, 0, 0.5], ["Pd", "4d", 0, 0.5, 0.25]], "relaxed_in": "r²SCAN", "starting_structure": "a calculated one from the Alexandria database", "slab": {"atoms": 20, "thickness_A": 11.1, "surface_cell": {"a": 4.7, "b": 5.49, "gamma": 90.0}}}, "values": {"surface_energy_J_per_m2": 1.59, "work_function_eV": 4.84, "tensile_surface_stress_averaged_over_directions_N_per_m": 2.0, "outer_atoms_move_out_from_slab_middle_A": {"Fe": -0.17, "Pd": 0.01}, "moment_within_spheres_of_topmost_atoms_μB": {"Fe": 3.55, "Pd": 0.26}, "their_moment_within_spheres_in_the_crystal_μB": {"Fe": 3.52, "Pd": 0.27}}, "ground_state": {"method": "r²SCAN", "program": "dft", "energy_above_hull_meV_per_atom": 6, "magnetic_order": "ferromagnetic"}, "notes_on_the_results": {"notes": ["The remaining notes are on the crystal's structure and ground state.", "Another structure of this formula, one built by analogy with a form of MnPd₃, in space group I4/mmm too but with its atoms arranged differently, lies 6 meV per atom below the crystal."]}, "run_times": {"this_property": ["The learned potential PET-OMat, first guess at the structure, which DFT may not use (4 atoms): 8 s on 4 vCPUs (AMD EPYC).", "The learned potential PET-OMat, screening and relaxations of candidate slabs, 3 runs (at most 96 atoms): from 31 s (1 face) to 85 s (13 faces) on 16 vCPUs (AMD EPYC), summing to 2.5 min.", "r²SCAN relaxation in a fixed cell, 4 runs (spin-polarised, cell with vacuum): from 23 s to 62 s (both of those: 12 atoms, 100 k-points, 4 steps) on 16 vCPUs (AMD EPYC), summing to 3.1 min.", "r²SCAN single point, 5 runs (spin-polarised): from 24 s (12 atoms, 196 k-points, cell with vacuum) to 82 s (24 atoms, 98 k-points, cell with vacuum) on 16 vCPUs (AMD EPYC), summing to 4.1 min.", "r²SCAN single point, 3 runs (4 atoms, spin-polarised): from 73 s (3,724 k-points) to 80 s (3,600 k-points) on 4 vCPUs (AMD EPYC), summing to 3.8 min.", "Together these used 2.8 vCPU-hours.", "These runs were for 4 cuts of its faces together."]}}